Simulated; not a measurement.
{"material": "amorphous SiO₂/largely crystalline HfO₂ with an oxide layer of Ga, at 3.6×10¹⁴ cations/cm²", "family": "thinner and thicker dipole layers between amorphous silica and largely crystalline hafnia", "design": {"dopant": "Ga", "codopant": null, "share": 50, "cations": 4}, "added_cations_1e14_per_cm2": {"Ga": 3.63}, "method": "Learned potentials made this structure. NEP89 quenched the two films, and PET-MAD relaxed them, and then, with every mass set to 25 u, melted the middle of the stack at 5000 K, held it at 3200 K for 4.5 ps, cooled it to 1400 K in 9 ps and then to 100 K, and relaxed it. r²SCAN at 500 eV (PAW, Γ point, dipole correction) then relaxed it for up to 12 steps, towards 0.12 eV/Å. Atoms tagged 0 stayed where the potentials put them, and those tagged 2 moved as one body. The undoped stacks' and crystalline oxides' values were calculated beforehand in the DFT code, with the same PAW files. A threshold shift is the vacuum step of a blank, which is the same stack with a layer of HfO₂, less this stack's. The blank's layer has as many cations as this one. What HSE06 adds to the blank is taken from a blank with eight. No cell was tested for whether bonds still join the silica to the hafnia.", "check_against_measurements": "At this dose the method failed its check. With La, Al and Y, mean shifts from the blank were 0.165 V off, where predicting no shift gives 0.166, though the three came out in the measured order. From the stack with no layer, which wasn't the check's zero, they were 0.05 V off. The measured values were interpolated or scaled from other doses, and the other elements and quantities are unchecked at this one. No measured shift was compared for Ga.", "limits": "There is no silicon channel, gate metal or fixed charge, and the layer was put at the interface by hand. The potentials have no explicit long-range electrostatics. PET-MAD's energies favour large dipoles more than r²SCAN's do, so it probably exaggerates differences between layers. The slab's free faces can set its gap. The melt's height is fixed by an assumed volume for each oxide, which the added thickness mostly repeats.", "note": "This is one small glass. Its step scatters from glass to glass by 0.6 to 1.2 V, depending on the layer, so only the mean of many is a prediction. A state's shares are as the DFT code divides it among the atoms, and another division would give other shares.", "zero_of_the_shifts": "The blank only adds HfO₂ to HfO₂, which should shift nothing, yet its vacuum step lies 0.21 ± 0.05 V from that of the stack with no layer, for an unknown cause. So the zero of these shifts is unsure by about that much, and those from the blank were mostly more negative than the measured ones.", "threshold_shift_of_all_cells_V": {"mean": 0.1, "standard_error": 0.074, "cells": 126, "mean_from_the_stack_with_no_layer": 0.311}, "r2SCAN": {"vacuum_step_hafnia_less_silica_eV": -3.756, "slab_gap_eV": 2.954, "highest_filled_state_shares": {"O": 0.96, "Si": 0.03, "Hf": 0.0, "Ga": 0.01}, "lowest_empty_state_shares": {"O": 0.39, "Si": 0.0, "Hf": 0.61, "Ga": 0.0}, "threshold_shift_V": 1.914, "largest_force_left_eV_per_angstrom": 0.067, "dopants": {"Ga": {"effective_coordination_number": 3.81, "oxygen_bond_angstrom": 1.832, "share_of_its_oxygens_on_Si": 0.43, "share_of_its_oxygens_on_Hf": 0.57}}, "Si_O_Si_bridges": 43, "oxygens_on_one_Si": 10, "O_O_bonds": 0}, "structure_from_the_learned_potentials": {"cell_angstrom": [10.5, 10.5, 28.0], "elements": "O Si O Si O O O Si Si Si Si O O O O O O O Si O O O O O O O O Si Si O O O Si Si Si Si O O O O O Si O Si Si O O Si O O O Si Si Si O O Si O O O O O O O O O O Si Si O O Si O O O Hf Hf O O O O Hf Hf O O Hf O O O Hf Hf O Hf O O O O O O Hf Hf Hf O Hf Hf O O O O O O O O O Hf Hf Hf O O O O Hf Hf O O O Hf O O Hf O Hf Hf O Hf O O O O Hf O O O O O O O O O Ga O Ga Ga Ga", "tags": "0001110010001000011100110010001011000011000011100001111111001111101111101221112211222212211111211122221112111111111222212222221111212121221222221111111111", "positions_angstrom": [[5.39, 8.342, 5.971], [2.246, 3.444, 6.054], [2.34, 6.485, 8.039], [2.398, 8.902, 11.632], [9.139, 5.229, 10.762], [5.906, 9.542, 12.973], [1.194, 2.421, 5.337], [0.856, 8.887, 6.553], [7.907, 4.358, 10.214], [4.861, 2.137, 6.669], [2.404, 6.354, 6.409], [0.125, 1.775, 7.662], [7.345, 0.272, 10.352], [1.341, 10.381, 6.115], [5.27, 7.155, 8.286], [6.27, 3.005, 6.681], [5.158, 4.375, 8.529], [3.345, 3.681, 10.185], [1.592, 1.238, 11.341], [5.918, 6.994, 12.519], [3.773, 2.955, 5.762], [7.704, 4.504, 8.565], [8.985, 9.516, 13.111], [3.502, 4.668, 12.649], [3.962, 6.274, 6.041], [1.108, 8.76, 8.15], [2.442, 8.042, 10.257], [6.443, 4.4, 7.534], [5.823, 9.786, 6.584], [7.312, 9.922, 5.995], [7.542, 8.284, 9.387], [1.628, 7.661, 5.814], [6.881, 5.723, 12.731], [7.038, 1.739, 10.968], [0.986, 2.712, 8.642], [5.941, 8.342, 9.142], [6.418, 5.698, 6.542], [5.719, 9.681, 8.213], [2.629, 10.492, 11.361], [0.919, 8.765, 12.295], [4.353, 1.982, 8.22], [0.433, 1.247, 6.158], [5.031, 0.62, 6.111], [8.786, 10.09, 6.548], [10.111, 9.727, 12.022], [5.208, 8.548, 10.547], [3.594, 8.337, 12.555], [1.553, 7.498, 9.052], [9.752, 8.802, 6.285], [9.444, 0.815, 5.696], [1.853, 4.984, 5.719], [2.569, 3.959, 11.58], [0.144, 5.194, 10.253], [5.183, 8.372, 12.165], [0.18, 0.759, 11.965], [2.105, 2.522, 12.189], [1.088, 8.766, 15.385], [5.606, 2.349, 10.44], [0.121, 3.906, 9.289], [8.699, 10.322, 8.163], [9.613, 9.398, 10.504], [6.788, 4.883, 11.309], [6.176, 4.953, 13.991], [0.311, 6.638, 9.572], [1.49, 1.721, 9.801], [2.088, 3.343, 7.653], [1.309, 4.947, 11.338], [8.319, 9.716, 9.606], [4.614, 3.088, 9.39], [8.151, 2.771, 10.392], [7.174, 1.672, 12.544], [5.295, 6.881, 6.684], [7.22, 0.487, 15.122], [7.748, 0.506, 22.659], [7.42, 9.256, 20.846], [4.936, 5.713, 18.572], [6.961, 0.452, 17.089], [0.824, 7.546, 18.939], [10.189, 0.511, 22.608], [4.891, 9.262, 20.65], [3.577, 4.187, 18.636], [4.402, 4.197, 14.288], [1.058, 4.006, 21.134], [2.497, 4.005, 22.661], [4.938, 7.51, 22.608], [8.894, 5.756, 22.234], [8.849, 4.043, 18.19], [7.748, 4.006, 22.663], [2.171, 2.256, 20.847], [10.0, 2.319, 18.56], [7.307, 7.593, 17.141], [5.006, 2.406, 14.427], [7.426, 4.159, 16.746], [5.68, 0.511, 18.884], [2.498, 0.505, 22.661], [6.086, 7.476, 19.003], [6.106, 5.784, 16.932], [2.989, 9.907, 18.0], [7.42, 2.257, 20.847], [3.642, 5.755, 22.236], [3.643, 9.254, 22.234], [6.308, 4.007, 21.136], [1.612, 10.29, 15.085], [9.998, 5.713, 18.41], [9.906, 9.122, 18.572], [2.17, 9.256, 20.846], [7.607, 8.098, 15.186], [3.608, 7.226, 18.368], [2.38, 7.916, 15.859], [0.793, 3.997, 19.038], [8.803, 7.324, 18.628], [3.293, 4.583, 15.889], [6.114, 4.037, 19.03], [0.425, 9.268, 16.893], [4.817, 2.436, 18.523], [1.057, 0.506, 21.135], [8.894, 2.256, 22.236], [10.189, 4.011, 22.605], [10.143, 2.263, 20.65], [8.682, 5.986, 16.429], [7.749, 7.506, 22.66], [1.058, 7.506, 21.132], [8.893, 9.256, 22.235], [2.498, 7.504, 22.659], [10.142, 9.265, 20.649], [10.141, 5.765, 20.649], [2.132, 3.852, 17.26], [1.054, 5.66, 17.133], [0.576, 0.494, 18.891], [1.772, 0.529, 16.95], [2.17, 5.754, 20.846], [4.627, 9.085, 18.547], [6.307, 7.506, 21.135], [5.796, 9.147, 16.96], [6.307, 0.505, 21.134], [7.927, 3.218, 15.197], [7.42, 5.755, 20.848], [10.189, 7.511, 22.605], [8.221, 9.413, 17.566], [3.643, 2.255, 22.236], [4.893, 2.262, 20.652], [4.938, 4.01, 22.607], [4.939, 0.507, 22.607], [4.891, 5.765, 20.651], [3.213, 1.994, 17.35], [8.444, 1.333, 18.075], [6.143, 2.433, 17.045], [8.38, 6.086, 13.212], [0.024, 7.79, 14.734], [2.026, 7.234, 17.467], [0.701, 2.356, 16.908], [6.798, 2.113, 14.221], [8.97, 6.898, 14.683], [7.399, 9.537, 13.953]]}, "structure_after_r2SCAN": {"cell_angstrom": [10.5, 10.5, 28.0], "elements": "O Si O Si O O O Si Si Si Si O O O O O O O Si O O O O O O O O Si Si O O O Si Si Si Si O O O O O Si O Si Si O O Si O O O Si Si Si O O Si O O O O O O O O O O Si Si O O Si O O O Hf Hf O O O O Hf Hf O O Hf O O O Hf Hf O Hf O O O O O O Hf Hf Hf O Hf Hf O O O O O O O O O Hf Hf Hf O O O O Hf Hf O O O Hf O O Hf O Hf Hf O Hf O O O O Hf O O O O O O O O O Ga O Ga Ga Ga", "tags": "0001110010001000011100110010001011000011000011100001111111001111101111101221112211222212211111211122221112111111111222212222221111212121221222221111111111", "positions_angstrom": [[5.39, 8.342, 5.971], [2.246, 3.444, 6.054], [2.34, 6.485, 8.039], [2.41, 8.89, 11.621], [9.135, 5.212, 10.767], [5.921, 9.475, 12.998], [1.194, 2.421, 5.337], [0.856, 8.887, 6.553], [7.912, 4.338, 10.203], [4.861, 2.137, 6.669], [2.404, 6.354, 6.409], [0.125, 1.775, 7.662], [7.343, 0.251, 10.343], [1.341, 10.381, 6.115], [5.27, 7.155, 8.286], [6.27, 3.005, 6.681], [5.158, 4.375, 8.529], [3.356, 3.667, 10.201], [1.588, 1.223, 11.341], [5.897, 6.94, 12.526], [3.773, 2.955, 5.762], [7.704, 4.504, 8.565], [9.032, 9.456, 13.161], [3.494, 4.634, 12.676], [3.962, 6.274, 6.041], [1.108, 8.76, 8.15], [2.459, 8.034, 10.252], [6.443, 4.4, 7.534], [5.823, 9.786, 6.584], [7.312, 9.922, 5.995], [7.542, 8.273, 9.389], [1.628, 7.661, 5.814], [6.852, 5.662, 12.719], [7.039, 1.718, 10.946], [0.986, 2.712, 8.642], [5.941, 8.342, 9.142], [6.418, 5.698, 6.542], [5.719, 9.681, 8.213], [2.633, 10.482, 11.359], [0.936, 8.738, 12.297], [4.353, 1.982, 8.22], [0.433, 1.247, 6.158], [5.031, 0.62, 6.111], [8.786, 10.09, 6.548], [10.124, 9.693, 12.028], [5.219, 8.53, 10.559], [3.594, 8.323, 12.562], [1.553, 7.498, 9.052], [9.752, 8.802, 6.285], [9.444, 0.815, 5.696], [1.853, 4.984, 5.719], [2.564, 3.933, 11.582], [0.143, 5.187, 10.258], [5.18, 8.331, 12.164], [0.189, 0.726, 11.99], [2.106, 2.497, 12.203], [1.076, 8.597, 15.39], [5.612, 2.344, 10.439], [0.121, 3.906, 9.289], [8.699, 10.322, 8.163], [9.6, 9.379, 10.525], [6.777, 4.834, 11.303], [6.168, 4.9, 14.011], [0.321, 6.64, 9.605], [1.477, 1.722, 9.813], [2.088, 3.343, 7.653], [1.297, 4.916, 11.357], [8.322, 9.702, 9.597], [4.621, 3.083, 9.383], [8.159, 2.754, 10.392], [7.19, 1.616, 12.525], [5.295, 6.881, 6.684], [7.196, 0.372, 15.136], [7.648, 0.343, 22.67], [7.32, 9.093, 20.856], [4.874, 5.555, 18.568], [6.907, 0.295, 17.085], [0.755, 7.385, 18.964], [10.089, 0.348, 22.619], [4.791, 9.099, 20.66], [3.513, 4.03, 18.645], [4.392, 4.14, 14.294], [0.957, 3.843, 21.145], [2.397, 3.842, 22.672], [4.838, 7.348, 22.618], [8.794, 5.593, 22.245], [8.788, 3.875, 18.163], [7.648, 3.843, 22.674], [2.07, 2.093, 20.857], [9.934, 2.161, 18.555], [7.254, 7.443, 17.118], [5.004, 2.35, 14.41], [7.383, 4.027, 16.698], [5.613, 0.353, 18.897], [2.398, 0.342, 22.671], [6.02, 7.316, 19.015], [6.045, 5.642, 16.937], [2.931, 9.748, 18.021], [7.32, 2.094, 20.858], [3.542, 5.592, 22.246], [3.543, 9.091, 22.245], [6.207, 3.844, 21.146], [1.576, 10.132, 15.115], [9.927, 5.547, 18.396], [9.841, 8.975, 18.571], [2.07, 9.093, 20.857], [7.607, 7.985, 15.193], [3.543, 7.07, 18.387], [2.36, 7.748, 15.888], [0.722, 3.835, 19.054], [8.746, 7.164, 18.616], [3.278, 4.426, 15.93], [6.036, 3.89, 19.058], [0.377, 9.074, 16.9], [4.764, 2.279, 18.522], [0.957, 0.343, 21.146], [8.794, 2.094, 22.247], [10.089, 3.848, 22.615], [10.043, 2.1, 20.661], [8.642, 5.834, 16.423], [7.648, 7.343, 22.671], [0.958, 7.343, 21.143], [8.793, 9.093, 22.246], [2.398, 7.342, 22.669], [10.042, 9.102, 20.66], [10.041, 5.602, 20.66], [2.085, 3.691, 17.255], [1.01, 5.502, 17.156], [0.517, 0.325, 18.906], [1.709, 0.373, 16.967], [2.07, 5.592, 20.857], [4.571, 8.927, 18.546], [6.207, 7.343, 21.145], [5.74, 8.997, 16.964], [6.207, 0.342, 21.145], [7.914, 3.061, 15.197], [7.32, 5.592, 20.859], [10.089, 7.348, 22.616], [8.158, 9.257, 17.579], [3.543, 2.092, 22.247], [4.792, 2.099, 20.663], [4.838, 3.847, 22.618], [4.839, 0.345, 22.617], [4.791, 5.602, 20.662], [3.15, 1.83, 17.38], [8.388, 1.149, 18.116], [6.106, 2.287, 17.071], [8.358, 6.005, 13.194], [0.029, 7.623, 14.719], [1.961, 7.089, 17.493], [0.638, 2.188, 16.919], [6.776, 1.989, 14.192], [8.958, 6.778, 14.667], [7.424, 9.436, 13.943]]}, "run_times": ["melt and quench of 2 cells with the learned potential PET-MAD, 64 runs (154 atoms): 1,950 to 4,652 s each on 4 vCPUs (AMD EPYC, Intel Xeon).", "r²SCAN relaxation, 128 runs (154 atoms): 86 to 663 s each on 16 vCPUs (AMD EPYC, Intel Xeon).", "HSE06 single point, 4 runs (154 atoms): 330 to 685 s each on 16 vCPUs (AMD EPYC, Intel Xeon)."]}